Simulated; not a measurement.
{"formula": "Ru2ZrIn", "space_group": "P4/mmm", "property": "optical response and colour of a metal", "method": {"name": "r²SCAN", "program": "dft", "known_error": "In our tests on 21 metals, its reflectance near 633 nm missed the measured one by 4 percentage points in the median, but by 19 to 28 in copper, TiN and AuAl₂, and in an earlier test by 38 in VN."}, "notes": ["The spectrum is that of independent particles, without local fields or spin–orbit coupling. The free electrons' damping isn't calculated, but taken as 0.1 eV. The transitions between bands are smeared by 0.1 eV, and their lifetimes, which would smooth peaks and dips, are left out.", "A reflectance is a flat surface's at normal incidence, and the colour is that of its mirror reflection in daylight. They and ε are means over polarisations. The film is free-standing and has that mean ε, and the sunlight is AM1.5G. The sphere is far smaller than the wavelength, and a value for a range is a mean over photon energy.", "The lowest plasmon is taken as the first energy at which ε₁ rises through zero with an ε₂ under 2, or under 5 if that zero is sharp. The strongest peak of energy loss can lie far higher. Over 8 eV ε₁ often grazes zero, so the plasmon can be many eV wide, and another zero could have counted. Its energy hasn't been tested against measurement."], "structure": {"cell": {"a": 4.498, "c": 3.298}, "sites": [["Ru", "2e", 0, 0.5, 0.5], ["Zr", "1a", 0, 0, 0], ["In", "1c", 0.5, 0.5, 0]], "relaxed_in": "r²SCAN", "starting_structure": "a calculated one from the Alexandria database"}, "values": {"unscreened_plasma_energy_of_free_electrons_eV": 4.68, "least_unscreened_plasma_energy_over_polarisations_eV": 4.2, "polarisation_of_plasmon_and_onset": "along c", "lowest_plasmon_eV": 12.88, "interband_onset_eV": null, "reflectance_percent": {"450 nm": 47, "550 nm": 48, "633 nm": 47, "650 nm": 46}, "permittivity_at_633_nm": {"ε1": 13, "ε2": 18}, "interband_ε2": {"0.5 eV": 34, "0.75 eV": 18, "1 eV": 9.7, "1.25 eV": 12, "1.5 eV": 12, "2 eV": 18, "3 eV": 23, "5 eV": 10}, "colour_CIELAB": {"L*": 75, "a*": -2, "b*": 0, "C*": 2}, "sunlight_absorbed_by_an_opaque_piece_percent": 49, "daylight_through_a_10_nm_film_percent": 22, "width_of_hyperbolic_range_eV": 0.0, "absorption_of_a_small_sphere_in_water_um2_per_um3": {"400 to 700 nm": 8.0, "700 to 1350 nm": 6.9}, "mean_interband_ε2_from_800_to_2500_nm": 15}, "ground_state": {"method": "r²SCAN", "program": "dft", "energy_above_hull_meV_per_atom": 17, "magnetic_order": "none"}, "notes_on_the_results": {"notes": ["The free electrons' plasma energy is 4.68 eV (4.2 across c and 5.5 along c). The plasmon is given for light polarised along c, where the crystal conducts best. That polarisation's ε₁ first rises through zero at 1.47 eV, but with an ε₂ of 5.9 that is too damped to count as a plasmon. The lowest zero that is sharp, or has little loss, is the plasmon at 12.88 eV.", "Up to 8 eV, the mean ε₂ of the transitions between bands has a local peak of 30 at 3.2 eV. For light polarised along c, the ε₂ of the transitions between bands is already over 1 at 0.3 eV, the lowest energy that is looked at, so no onset is given. A clear window, in which it stays under 1 just above the plasmon, is looked for only where the plasmon lies under 5 eV.", "At 633 nm, by axis, ε is 14 + 22i across c and 13 + 9.4i along c. Depending on the polarisation, it reflects 51% across c and 38% along c, a contrast of 12 points by the unrounded values.", "Between 0.5 and 5 eV, a small sphere of it in water absorbs with its most prominent peak at 1.44 eV, where its cross-section for each volume is 10 μm² per μm³ and ε is −1.2 + 6.4i for the polarisation that absorbs most. By 5 eV that cross-section has risen further, to 50. The sphere's plasmon needs ε₁ near −3.5 and a small ε₂.", "From 1.00 eV to 1.47 eV, ε₁ is negative for one polarisation and positive for another, and that is the widest of several such stretches. But to count as hyperbolic it has to be larger in size than ε₂ in both, and no such range is 0.05 eV wide. Within that stretch it comes nearest at 1.22 eV, where ε is 12 + 14i across c and −8.9 + 11i along c."]}, "run_times": {"this_property": ["r²SCAN single point with independent-particle optics (4 atoms, 882 k-points, 441-point k-mesh for the optics, 65 bands, k·p interpolation between the k-points): 41 s on 4 vCPUs (Intel Xeon)."]}}